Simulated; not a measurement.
{"formula": "ScCuAs2", "space_group": "P4/nmm", "property": "optical response and colour of a metal", "method": {"name": "r²SCAN", "program": "dft", "known_error": "In our tests on 21 metals, its reflectance near 633 nm missed the measured one by 4 percentage points in the median, but by 19 to 28 in copper, TiN and AuAl₂, and in an earlier test by 38 in VN."}, "notes": ["The spectrum is that of independent particles, without local fields or spin–orbit coupling. The free electrons' damping isn't calculated, but taken as 0.1 eV. The transitions between bands are smeared by 0.1 eV, and their lifetimes, which would smooth peaks and dips, are left out.", "A reflectance is a flat surface's at normal incidence, and the colour is that of its mirror reflection in daylight. They and ε are means over polarisations. The film is free-standing and has that mean ε, and the sunlight is AM1.5G. The sphere is far smaller than the wavelength, and a value for a range is a mean over photon energy. The dip is the lowest clear local minimum from 390 to 750 nm, and its place is only rough.", "r²SCAN puts the filled d bands of Cu too high, so any transitions from them begin too low, in a true metal by some tenths of an eV.", "The lowest plasmon is taken as the first energy at which ε₁ rises through zero with an ε₂ under 2, or under 5 if that zero is sharp. The strongest peak of energy loss can lie far higher. Over 8 eV ε₁ often grazes zero, so the plasmon can be many eV wide, and another zero could have counted. Its energy hasn't been tested against measurement."], "values": {"unscreened_plasma_energy_of_free_electrons_eV": 5.15, "least_unscreened_plasma_energy_over_polarisations_eV": 1.61, "polarisation_of_plasmon_and_onset": "across c", "lowest_plasmon_eV": 17.71, "interband_onset_eV": null, "reflectance_percent": {"450 nm": 50, "550 nm": 49, "633 nm": 53, "650 nm": 53}, "permittivity_at_633_nm": {"ε1": 3.4, "ε2": 18}, "dip_in_reflectance": {"wavelength_nm": 520, "reflectance_percent": 48}, "interband_ε2": {"0.5 eV": 27, "0.75 eV": 26, "1 eV": 17, "1.25 eV": 19, "1.5 eV": 22, "2 eV": 18, "3 eV": 16, "5 eV": 8.6}, "colour_CIELAB": {"L*": 76, "a*": 3, "b*": 0, "C*": 3}, "sunlight_absorbed_by_an_opaque_piece_percent": 43, "daylight_through_a_10_nm_film_percent": 25, "width_of_hyperbolic_range_eV": 0.55, "absorption_of_a_small_sphere_in_water_um2_per_um3": {"400 to 700 nm": 14, "700 to 1350 nm": 5.0}, "mean_interband_ε2_from_800_to_2500_nm": 21}, "structure": {"origin_choice": 2, "cell": {"a": 3.758, "c": 9.562}, "sites": [["Sc", "2c", 0.25, 0.25, 0.2677], ["Cu", "2a", 0.75, 0.25, 0], ["As", "2b", 0.75, 0.25, 0.5], ["As", "2c", 0.25, 0.25, 0.83]], "relaxed_in": "r²SCAN", "starting_structure": "a calculated one from the Open Quantum Materials Database"}, "ground_state": {"method": "r²SCAN", "program": "dft", "energy_above_hull_meV_per_atom": 14, "magnetic_order": "none"}, "notes_on_the_results": {"notes": ["The free electrons' plasma energy is 5.15 eV (6.2 across c and 1.6 along c). The plasmon is given for light polarised across c, where the crystal conducts best. That polarisation's ε₁ first rises through zero at 2.16 eV, but with an ε₂ of 14 that is too damped to count as a plasmon. The lowest zero that is sharp, or has little loss, is the plasmon at 17.71 eV.", "Up to 8 eV, the mean ε₂ of the transitions between bands has a local peak of 23 at 1.4 eV. For light polarised across c, the ε₂ of the transitions between bands is already over 1 at 0.3 eV, the lowest energy that is looked at, so no onset is given. A clear window, in which it stays under 1 just above the plasmon, is looked for only where the plasmon lies under 5 eV.", "At 633 nm, by axis, ε is −2.9 + 15i across c and 16 + 24i along c.", "The absorption of a small sphere of it in water has no strong, clear peak between 0.5 and 5 eV, but rises to 59 μm² per μm³ by 5 eV. The sphere's plasmon needs ε₁ near −3.5 and a small ε₂.", "From 0.53 eV to 1.08 eV the crystal is hyperbolic: ε₁ is negative for one polarisation and positive for another, and in both larger in size than ε₂. The loss matters least at 0.65 eV, where ε is −69 + 47i across c and 18 + 12i along c. Its lower end is set by the positive ε₁, and just beyond it ε is 15 + 15i along c. Its upper end is set by the negative ε₁, and just beyond it ε is −19 + 20i across c."]}, "run_times": {"this_property": ["r²SCAN single point with independent-particle optics (8 atoms, 432 k-points, 113 bands, k·p interpolation between the k-points): 88 s on 4 vCPUs (AMD EPYC)."]}}